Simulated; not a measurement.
{"formula": "WO3", "space_group": "P2_1/c", "property": "band gap's change with temperature", "method": {"name": "the non-adiabatic theory of Allen, Heine and Cardona, with r²SCAN's electrons and harmonic phonons from displaced atoms in a supercell", "program": "VASP 6.6.1, with our DFT code for the Born charges and the electronic permittivity; UPET 0.3.1 for the learned potentials; phonopy 4.13.0 to test the phonons; and our own scripts for the force constants, the longest polar waves and Fröhlich's estimate", "known_error": "In our tests on tetrahedral group IV, III–V and II–VI semiconductors, 12 slopes near 300 K were typically 12% off measurement, mostly too gentle, and 15 zero-point shifts 40% off (most against the values in Miglio et al., arXiv:2011.12765), mostly too large in size, but other crystals may err far more: in LiH the method missed nearly all of the gap's measured fall from 0 to 300 K."}, "notes": ["The phonons were calculated in one supercell, of 64 atoms and with one wave vector for its electrons, and interpolated to a mesh of 14×14×10, with a correction for longer polar waves.", "A broadening of the levels by 20 meV leaves the polar phonons' part of the slope unsure by about 20%, and usually too steep.", "With W, spin–orbit coupling can change an edge and its shift.", "Each shift, and each change of the cell, is from the static crystal, whose atoms are at rest. A band edge's shift is positive upward in energy. The edges' wave vectors are the ground state's, and a real or warm crystal may order its valleys otherwise. Excitons, spin–orbit coupling and the phonons' anharmonicity are left out.", "Fröhlich's binding, αħω, is what the field of the polar phonons alone would give a carrier at its band edge, and is only for comparison. Its mass is the square of the mean of √m over directions and over the edge's bands, a polar phonon's energy from the edge.", "The remaining notes are on the crystal's structure and ground state.", "The gap in r²SCAN is typically 20 to 30% too narrow, by our tests."], "caution": "Some of these results are doubtful; see the notes after them.", "values": {"slope_at_300_K_meV_per_K": null, "zero_point_shift_meV": null, "shift_at_300_K_meV": null}, "structure": {"cell": {"a": 5.285, "b": 5.193, "c": 7.741, "beta": 91.37}, "sites": [["W", "4e", 0.2458, 0.2351, 0.2139], ["O", "4e", 0.0394, 0.5371, 0.2827], ["O", "4e", 0.2482, 0.1848, 0.4941], ["O", "4e", 0.4688, 0.5314, 0.7173]], "relaxed_in": "r²SCAN", "starting_structure": "a calculated one from the Materials Project"}, "ground_state": {"method": "r²SCAN", "program": "our DFT code", "energy_above_hull_meV_per_atom": 0, "band_gap_eV": 2.22, "band_gap_with_spin_orbit_eV": 2.2, "magnetic_order": "none"}, "notes_on_the_results": {"notes": ["No value is given.", "In r²SCAN a phonon branch is imaginary or nearly so between the wave vectors that were calculated.", "Either the crystal is close to a distortion or the interpolation fails, and harmonic averages can't be trusted.", "The run's numbers follow all the same, and may be far off.", "Relaxed again for the vibrations, in the same cell, the atoms move by up to 0.03 Å.", "At a fixed lattice, zero-point motion moves the valence edge (at Γ) by +319 meV and the conduction edge (at Γ) by −144, and so the gap by −463.", "At 300 K these are +480, −160 and −639 meV.", "For comparison, the long-range field of polar phonons alone would bind a hole by 366 meV (α = 4.5, with ⟨√m⟩² = 4.7 electron masses), and an electron by 157 meV (α = 1.9, with ⟨√m⟩² = 0.87 electron masses).", "That is Fröhlich's αħω, with ε∞ = 5.4, ε₀ = 38.6 and a mean polar phonon of 83 meV.", "The phonons' mean energy is 50 meV.", "The atoms' root mean square displacements along one axis at 0 and 300 K are, in pm: O 5.7 and 8.7; W 2.6 and 5.7.", "The crystal distorts, or has imaginary modes at rest or under a slight strain, in the learned potential PET-OMAD, which relaxes the structure in place of DFT.", "The thermal expansion is left out, since in the learned potential PET-MAD, which relaxes the structure in place of DFT, the crystal's phonons, averaged over its pulls and pushes, have an imaginary mode of 45i cm⁻¹.", "It may be unstable, or turn so under a slight strain, but a potential can also invent such a mode.", "Without the expansion there are no totals.", "At a fixed lattice, the gap changes by −0.845 meV/K near 300 K.", "None of these shifts is settled.", "Halving that mesh moves the shifts at 0 and 300 K by 16 and 6 meV, and the slope by 0.10 meV/K.", "Some phonons come out imaginary or next to zero from the interpolation, and the imaginary ones are left out.", "In VASP's runs for the vibrations, the gap between the wave vectors of the ground state's edges is 2.07 eV before any shift."]}, "run_times": {"this_property": ["Our DFT code, r²SCAN single point (16 atoms, 72 k-points): 5 s on 4 vCPUs (AMD EPYC).", "Our DFT code, r²SCAN DFPT permittivity and Born charges with their ground state (16 atoms, 72 k-points, 288-point k-mesh for the field's response in a reduced basis): 3.9 min on 16 vCPUs (AMD EPYC).", "The learned potential PET-OMAD, relaxation, and quasi-harmonic phonons in supercells (16-atom unit cell): 1.7 min on 16 vCPUs (AMD EPYC).", "The learned potential PET-MAD, relaxation, and quasi-harmonic phonons in supercells (16-atom unit cell): 2.1 min on 16 vCPUs (AMD EPYC).", "Our DFT code, r²SCAN single point with band energies, 2 runs (16 atoms, 48 k-points): 10 s (bands at 10 k-points) and 11 s (bands at 15 k-points) on 4 vCPUs (Intel Xeon)."]}}